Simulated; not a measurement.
{"material": "P4/mmm TiAl(110) on P-6m2 TaN(10-10)", "family": "joints between two conductors", "design": {"substrate": "TaN P-6m2", "film": "TiAl", "fit": 1}, "method": "One abrupt interface between two stoichiometric slabs in vacuum, at 0 K, with the film strained to the substrate. Indices are on the axes of each space group's standard setting. Each crystal was relaxed beforehand in r²SCAN+rVV10 in VASP. The learned potential PET-MAD ranked its faces and endings, and with D3 chose the arrangement, and but for magnetic metals and some other magnets set the film's thinning and inner displacements and each slab's far face, which DFT holds as they are. r²SCAN+rVV10 in our DFT code (PAW, 480 eV, dipole correction) relaxed up to 6 Å on each side of the interface, and the same atoms of each slab alone, for up to three pairs of endings. The values are those of the pair with the highest work of separation less the cost of its two cuts, which is the potential's less what the bare slabs gain in DFT.", "check_against_measurements": {"summary": "The works were compared with published values for 30 pairs. The 6 pairs of solid elements, whose values rest on estimated surface energies, were 0.27 J/m² off (root mean square), but the 24 of a metal on a carbide, nitride or boride, mostly measured as liquid drops and then raised by 28% (the median by which the solid metals' calculated surface energies exceed their liquids' measured surface tensions), were 1.3 J/m² too high on average, and their differences hardly beat predicting none (1.15 against 1.26 J/m²). The work functions of 41 faces, nearly all of elements, were 0.31 eV off, and 0.11 eV too low on average. Works between other compounds, and the distance, are unchecked. About a fifth of the library was added after this comparison: most of its magnets, ordered alloys and semimetals, every crystal of over 24 atoms, and those with Pr, Nd or a noble gas.", "properties": {"work of separation": {"bar": "missed, with an error in a change of 1.18 J/m², against a bar of 0.45 and 1.44 for predicting no change", "least_change_taken_as_resolved": "1.45 J/m²"}, "contact potential": {"bar": "missed, with an error in a change of 0.41 eV, against a bar of 0.30 and 0.82 for predicting no change", "least_change_taken_as_resolved": "0.45 eV"}}}, "warnings": ["Nothing tests how far the two crystals would react in time, or whether this interface could be grown. Other faces, endings or oxygen contents can give very different values."], "substrate": {"formula": "TaN", "space_group": "P-6m2", "lattice_lengths_A": [2.931, 2.931, 2.881], "face": "(10-10)", "cells_in_the_ending": 1, "outer_planes_before_relaxing": "N, Ta at 0.8 Å, N at 2.5 Å", "on_the_relaxed_bare_face": "each element's outermost atom lies at a depth of 0.0 Å for N and 0.6 Å for Ta", "bare_work_function_eV": 5.43}, "film": {"formula": "TiAl", "space_group": "P4/mmm", "lattice_lengths_A": [2.806, 2.806, 4.061], "face": "(110)", "cells_in_the_ending": 1, "outer_planes_before_relaxing": "TiAl, TiAl at 2.0 Å", "on_the_relaxed_bare_face": "each element's outermost atom lies at a depth of 0.0 Å for Al and 0.0 Å for Ti", "note": "The lattice lengths are the unstrained crystal's, and the bare levels the strained film's.", "bare_work_function_eV": 4.07}, "fit": "1 cell of TiAl(110) on 2 of TaN(10-10), with [001] along [1-213], in 16.9 Å² and 32 atoms; the film is strained by +3.8% and +0.9% in the plane and −2.2% along its normal", "values": {"work_of_separation_J_per_m2": 3.66, "shortest_distance_across_A": 1.91, "contact_potential_eV": -1.36}, "standard_errors": {}, "definitions": {"work_of_separation_J_per_m2": "The energy to part the interface into two relaxed slabs, with the film still strained.", "shortest_distance_across_A": "The shortest distance between an atom of the substrate and one of the film.", "contact_potential_eV": "The film's work function less the substrate's, on the bare faces that join."}, "search": ["the learned potential PET-MAD, with D3's dispersion, relaxed 32 placings, and has a work of separation of 3.54 J/m² for this one", "TaN ends, before relaxing and in one cell of its face, in N, Ta at 0.8 Å, N at 2.5 Å", "TiAl ends, before relaxing and in one cell of its face, in TiAl, TiAl at 2.0 Å", "TiAl's (110) is (100) on the fcc-like axes that are often used for it"], "other_endings": [], "bonding": "shortest distance across 1.91 Å (Al–N, the film's atom first); contacts within 1.17 times their covalent radii and 0.7 Å of both atoms' shortest: Al–N 5.9 per nm² at 1.91 Å, Ti–N 5.9 per nm² at 1.98 Å", "structure": {"cell_A": [[2.881, 2.93, 0.0], [-2.881, 2.93, 0.0], [0.0, 0.0, 35.84]], "symbols": "Ta N Ta N Ta N Ta N Ta N Ta N Ta N Ta N Ta N Ta N Ti Al Ti Al Ti Al Ti Al Ti Al Ti Al", "substrate_atoms": 20, "positions_from_the_learned_potential_A": [[0.0, 2.93, 6.75], [1.44, 1.47, 7.59], [0.0, 1.47, 9.27], [-1.44, 2.93, 10.12], [-0.0, 2.93, 11.8], [1.44, 1.47, 12.65], [0.0, 1.47, 14.35], [-1.44, 2.93, 15.18], [0.0, 0.0, 16.91], [1.44, 1.47, 17.59], [0.0, 0.0, 6.75], [-1.44, 1.47, 7.59], [0.0, 4.4, 9.27], [1.44, 2.93, 10.12], [-0.0, 5.86, 11.8], [-1.44, 1.47, 12.65], [0.0, 4.4, 14.35], [1.44, 2.93, 15.17], [0.0, 2.93, 16.89], [-1.44, 1.47, 17.61], [-0.01, 2.95, 29.07], [-0.01, 0.02, 29.09], [1.44, 1.48, 27.15], [-1.44, 1.49, 27.2], [-0.0, 2.95, 25.23], [-0.0, 0.02, 25.23], [1.44, 1.49, 23.33], [-1.45, 1.49, 23.32], [-0.01, 2.95, 21.42], [-0.01, 0.02, 21.4], [1.44, 1.48, 19.55], [-1.45, 1.49, 19.53]], "relaxed_positions_A": [[0.0, 2.93, 6.75], [1.44, 1.47, 7.59], [0.0, 1.47, 9.27], [-1.44, 2.93, 10.12], [0.0, 2.93, 11.8], [1.44, 1.47, 12.65], [-0.0, 1.47, 14.35], [-1.44, 2.93, 15.19], [-0.0, 0.0, 16.9], [1.44, 1.47, 17.57], [0.0, 0.0, 6.75], [-1.44, 1.47, 7.59], [0.0, 4.4, 9.27], [1.44, 2.93, 10.12], [0.0, 5.86, 11.8], [-1.44, 1.47, 12.65], [0.0, 4.4, 14.35], [1.44, 2.93, 15.19], [-0.0, 2.93, 16.9], [-1.44, 1.47, 17.58], [-0.01, 2.94, 29.09], [-0.01, 0.01, 29.11], [1.44, 1.47, 27.17], [-1.45, 1.47, 27.22], [-0.0, 2.94, 25.26], [-0.0, 0.01, 25.26], [1.44, 1.47, 23.34], [-1.44, 1.47, 23.33], [-0.0, 2.94, 21.44], [-0.0, 0.01, 21.39], [1.44, 1.47, 19.56], [-1.44, 1.47, 19.49]], "largest_force_eV_per_A": 0.026}, "run_times": ["structure search with the learned potential PET-MAD and D3 (32 atoms): 89 s on 16 vCPUs (AMD EPYC).", "r²SCAN+rVV10 relaxation of a slab in our DFT code, 3 runs (12 to 32 atoms): 30 to 63 s each on 16 vCPUs (AMD EPYC, Intel Xeon).", "r²SCAN+rVV10 single point of a slab in our DFT code, 3 runs (12 to 32 atoms): 13 to 32 s each on 16 vCPUs (AMD EPYC, Intel Xeon)."]}